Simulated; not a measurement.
{"formula": "Tl5Br2F3", "space_group": "C2/m", "property": "effective masses", "method": {"name": "r²SCAN+rVV10 without spin–orbit coupling or phonons, as the bare bands' conductivity masses, averaged over each edge's carriers at 300 K", "program": "The DFT code and BoltzTraP2 26.3.1", "known_error": "Without spin–orbit coupling, masses in compounds of Tl, Pb, Bi, Po or At can be far off, and in our tests on two lead chalcogenides were about four times the measured ones or more."}, "notes": ["A carrier's mass is the harmonic mean over directions.", "The distance to the next band is the least at one k-point, among the states within 0.1 eV of the edge.", "Spin–orbit coupling on its heavy atoms can change the masses markedly.", "Coordinates of k are in the reciprocal axes of the conventional cell.", "The remaining notes are on the crystal's structure and ground state.", "Without spin–orbit coupling, the gap in r²SCAN+rVV10 of a halide of Tl or Pb is typically about 10% too narrow.", "With spin–orbit coupling a gap in r²SCAN+rVV10 is usually too narrow, so it needn't be nearer the real one than the gap without."], "caution": "The crystal's structure or ground state is in some doubt; see the notes after the results.", "structure": {"cell": {"a": 12.03, "b": 4.873, "c": 8.869, "beta": 99.48}, "sites": [["Tl", "2a", 0, 0, 0], ["Tl", "4i", 0.1368, 0, 0.4446], ["Tl", "4i", 0.381, 0, 0.239], ["Br", "4i", 0.3496, 0, 0.8217], ["F", "2d", 0, 0.5, 0.5], ["F", "4i", 0.0478, 0, 0.7016]], "relaxed_in": "r²SCAN+rVV10", "starting_structure": "a calculated one from the Alexandria database"}, "values": {"electron_mass_mₑ": 0.7, "electron_masses_by_direction_mₑ": {"at 16° from the normal to the ab plane": 0.55, "along b": 0.75, "at 16° from a": 0.87}, "electron_density_of_states_mass_mₑ": 1.1, "effective_density_of_conduction_states_at_300_K_per_cm3": 3e+19, "conduction_bottom_at": "near k = (0.95, 0.33, −0.49)", "distance_to_the_next_conduction_band_eV": 0.39, "hole_mass_mₑ": 1.0, "hole_masses_by_direction_mₑ": {"along b": 0.65, "at 19° from the normal to the ab plane": 0.8, "at 19° from a": 4.8}, "hole_density_of_states_mass_mₑ": 2.2, "effective_density_of_valence_states_at_300_K_per_cm3": 8e+19, "valence_top_at": "near k = (0, 0.49, 0.5)", "distance_to_the_next_valence_band_eV": 0.48}, "ground_state": {"method": "r²SCAN+rVV10", "program": "dft", "energy_above_hull_meV_per_atom": 42, "magnetic_order": "none"}, "notes_on_the_results": {"notes": ["The remaining notes are on the crystal's structure and ground state.", "The crystal's relaxation moved far from the starting structure."]}, "run_times": {"this_property": ["r²SCAN+rVV10 single point with band energies, 5 runs (10 atoms, 50 k-points): from 3 s (bands at 58 k-points) to 22 s (bands at 320 k-points) on 16 vCPUs, summing to 58 s.", "r²SCAN+rVV10 single point with band energies, 2 runs (10 atoms, 50 k-points): 9 s (bands at 8 k-points) and 11 s (bands at 2 k-points) on 4 vCPUs (Intel Xeon).", "BoltzTraP2, band interpolation and Boltzmann transport (10 atoms, 4 bands, 562 irreducible k-points): 21 s on 4 vCPUs (AMD EPYC).", "Together these used 18 vCPU-minutes."]}}